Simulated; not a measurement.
{"material": "ZrRh₃ on Si(111)", "family": "metallic compounds on silicon and germanium", "design": {"semiconductor": "Si", "face": "(111)", "contact": "ZrRh3"}, "name": "ZrRh₃ on Si(111)", "semiconductor": "Si", "semiconductor_face": "(111)", "contact": "ZrRh3", "contact_structure": "relaxed from COD 1539035", "contact_space_group": "Pm-3m", "spin": "none, so any magnetic order is left out", "terminating_element": null, "segregated_element": null, "method": "Periodic cells of alternating semiconductor and contact, each with two interfaces and its own orientation of the contact, which takes the strain. The learned potential PET-MAD chose each cell's endings and arrangement. Our DFT code then relaxed all but the semiconductor's middle in r²SCAN (PAW, 480 eV). A barrier joins r²SCAN's Fermi level to the bulk's HSE06 band edges through the electrostatic potential in that middle, with spin–orbit coupling in the valence edge. It and the interface energy are means of the cell's two interfaces. The interface energy is against the bulk semiconductor and the strained contact, whose strain energy is the learned potential's, at the chemical potentials given, which are in the middle of any range that is left free, and against the pure element for any added atoms. That with no reservoir has each cell at the potentials that favour it least, of those that the two crystals allow. A relaxation has settled once its forces are under 0.12 eV/Å and the next step promises under 0.03 eV, or once they are under 0.35 eV/Å and two steps have gained under 0.03 eV.", "check_against_measurements": {"summary": "This method failed its comparison with measurements on such contacts. Against published barriers of 12 compound contacts on Si and Ge, half of them sputtered nitrides and most with one reading, it was 0.30 eV off (root mean square). The difference between two contacts was 0.36 eV off, which is worse than the 0.26 eV of predicting none, and had the right sign in only 7 of 18 pairs that differ by 0.2 eV or more. Three of the nitrides, including the worst miss, had an amorphous layer at the interface, which the calculation lacks, but it fails without them too. SiGe and interface energies are unchecked. So these values are this method's, and aren't known to be a real contact's.", "properties": {}}, "notes": ["every interface is clean and at 0 K; the search lets the outer 3 to 4 Å of each crystal mix, which for a reactive metal can take up most or all of the contact, as that may be only 11 Å thick", "the search is short and can miss the lowest arrangement, and the barriers have no image lowering or band bending", "the k-mesh is shifted to leave out the zone's centre, so states at a band's very edge aren't sampled; a negative barrier means that the Fermi level lies in the band, and its size is rough", "VASP supplied the band edges' small steps from the k-mesh to the true extrema, and the spin–orbit shift"], "caution": "Some of these results are doubtful; see the notes after them.", "electron_barrier_eV": 0.62, "hole_barrier_eV": 0.5, "hse06_band_gap_eV": 1.12, "interface_energy_J_per_m2": -1.39, "interface_energy_with_no_reservoir_J_per_m2": -1.3, "values_are": "means over the cells", "cells_without_a_result": 0, "barrier_standard_error_eV": 0.1, "barrier_standard_error_is": "from the 0.14 eV by which such a contact's cells usually scatter", "chemical_potentials_against_the_elements_eV": {"Si": 0.0, "Zr": -1.49, "Rh": -0.5}, "cells": [{"contact_face": "(111)", "contact_strains_percent": [5.7, 5.7], "area_angstrom2": 89.7, "formula": "Rh64Si109Zr22", "electron_barrier_eV": 0.59, "hole_barrier_eV": 0.52, "interface_energy_J_per_m2": -1.46, "k_mesh": [4, 4, 1], "largest_force_eV_per_angstrom": 0.077, "relaxation_settled": true, "thickest_mixed_layer_angstrom": 3.0, "contact_atoms": 86, "contact_atoms_over_3.6_angstrom_from_the_semiconductors": 37, "structure_from_the_learned_potential": {"lattice_angstrom": [[-1.923, 9.993, 0.0], [-7.693, -6.662, 0.0], [-3.635, -0.611, 38.654]], "species": ["Zr", "Zr", "Zr", "Rh", "Rh", "Rh", "Rh", "Rh", "Rh", "Rh", "Rh", "Rh", "Si", "Si", "Si", "Si", "Si", "Zr", "Zr", "Zr", "Rh", "Rh", "Rh", "Rh", "Rh", "Si", "Si", "Rh", "Rh", "Rh", "Si", "Si", "Zr", "Si", "Si", "Rh", "Si", "Si", "Si", "Si", "Si", "Si", "Si", "Si", "Si", "Si", "Si", "Si", "Si", "Si", "Si", "Si", "Si", "Si", "Si", "Si", "Si", "Si", "Si", "Si", "Si", "Si", "Si", "Si", "Si", "Si", "Si", "Si", "Si", "Si", "Si", "Si", "Si", "Si", "Si", "Si", "Si", "Si", "Si", "Si", "Si", "Si", "Si", "Si", "Si", "Si", "Si", "Si", "Si", "Si", "Si", "Si", "Si", "Si", "Si", "Si", "Si", "Si", "Si", "Si", "Si", "Si", "Si", "Si", "Si", "Si", "Si", "Si", "Si", "Si", "Si", "Si", "Si", "Si", "Si", "Si", "Si", "Si", "Si", "Si", "Si", "Si", "Si", "Si", "Si", "Si", "Si", "Rh", "Rh", "Rh", "Si", "Rh", "Rh", "Rh", "Rh", "Rh", "Zr", "Rh", "Rh", "Zr", "Zr", "Si", "Si", "Si", "Si", "Si", "Si", "Rh", "Rh", "Rh", "Rh", "Rh", "Rh", "Rh", "Rh", "Rh", "Zr", "Zr", "Zr", "Zr", "Zr", "Zr", "Rh", "Rh", "Rh", "Rh", "Rh", "Rh", "Rh", "Rh", "Rh", "Zr", "Zr", "Zr", "Rh", "Rh", "Rh", "Rh", "Rh", "Rh", "Rh", "Rh", "Rh", "Zr", "Zr", "Zr", "Rh", "Rh", "Rh", "Rh", "Rh", "Rh", "Rh", "Rh", "Rh"], "cartesian_positions_angstrom": [[-3.291, -2.753, -15.002], [-7.124, 1.799, -14.757], [-1.383, 2.828, -14.662], [-8.146, -1.069, -14.699], [-7.195, -6.065, -14.697], [-5.19, -0.528, -14.69], [-4.255, 2.276, -14.654], [-6.167, -3.3, -14.65], [-6.247, 4.548, -14.69], [-3.338, 5.019, -14.563], [-2.34, 7.772, -14.573], [-2.381, -0.031, -14.58], [-6.803, -0.378, -12.936], [-9.175, 2.444, -12.759], [-5.368, 3.465, -12.807], [-5.099, -2.113, -12.762], [-1.99, -1.611, -12.726], [-6.001, -5.073, -12.62], [-1.908, 5.954, -12.574], [-4.024, 0.644, -12.597], [-5.262, 6.252, -12.454], [-3.008, 3.337, -12.271], [-1.002, 1.067, -12.232], [-7.392, -2.695, -12.101], [-7.053, 1.688, -11.758], [-4.003, 4.997, -10.851], [-1.309, 3.051, -10.691], [-3.699, -1.405, -10.781], [-3.233, 7.212, -10.582], [-6.155, 4.262, -10.534], [-5.162, -3.418, -10.558], [-1.129, -0.374, -10.381], [-6.263, -0.772, -10.268], [-8.639, 0.77, -10.293], [-5.111, 2.181, -10.444], [-2.949, 1.305, -10.186], [-3.874, -0.062, -8.414], [-1.899, 3.262, -8.35], [-3.792, 6.651, -8.338], [-1.96, 9.959, -8.272], [-5.73, -3.293, -8.234], [-5.758, 3.399, -8.283], [-7.796, 0.052, -8.106], [-5.776, 1.117, -7.507], [-1.956, 1.075, -7.485], [-7.73, 4.448, -7.504], [-7.711, -2.236, -7.484], [-3.779, -2.245, -7.469], [-3.798, 4.437, -7.48], [-2.011, 7.806, -7.379], [-7.693, -2.221, -5.104], [-1.923, 7.773, -5.104], [-5.77, 1.11, -5.104], [-7.693, 4.442, -5.104], [-1.923, 1.11, -5.104], [-3.846, 4.442, -5.104], [-3.846, -2.221, -5.104], [-5.77, -1.11, -4.318], [-7.693, 2.221, -4.318], [-3.846, 2.221, -4.318], [-5.77, 5.552, -4.318], [-7.693, -4.442, -4.318], [-1.923, 5.552, -4.318], [-1.923, -1.11, -4.318], [-5.77, -1.11, -1.963], [-7.693, 2.221, -1.963], [-3.846, 2.221, -1.963], [-5.77, 5.552, -1.963], [-7.693, -4.442, -1.963], [-1.923, 5.552, -1.963], [-1.923, -1.11, -1.963], [-3.846, 0.0, -1.178], [-5.77, 3.331, -1.178], [-1.923, 3.331, -1.178], [-3.846, 6.662, -1.178], [-5.77, -3.331, -1.178], [-7.693, 0.0, -1.178], [-1.923, 9.993, -1.178], [-3.846, 0.0, 1.178], [-5.77, 3.331, 1.178], [-1.923, 3.331, 1.178], [-3.846, 6.662, 1.178], [-5.77, -3.331, 1.178], [-7.693, 0.0, 1.178], [-1.923, 9.993, 1.178], [-1.923, 1.11, 1.963], [-3.846, 4.442, 1.963], [-7.693, -2.221, 1.963], [-1.923, 7.773, 1.963], [-3.846, -2.221, 1.963], [-5.77, 1.11, 1.963], [-7.693, 4.442, 1.963], [-1.923, 1.11, 4.318], [-3.846, 4.442, 4.318], [-7.693, -2.221, 4.318], [-1.923, 7.773, 4.318], [-3.846, -2.221, 4.318], [-5.77, 1.11, 4.318], [-7.693, 4.442, 4.318], [-7.693, -4.442, 5.104], [-1.923, 5.552, 5.104], [-5.77, -1.11, 5.104], [-7.693, 2.221, 5.104], [-1.923, -1.11, 5.104], [-3.846, 2.221, 5.104], [-5.77, 5.552, 5.104], [-1.869, -1.145, 7.444], [-7.711, 2.211, 7.476], [-3.805, 2.192, 7.419], [-5.77, -1.088, 7.487], [-7.77, -4.434, 7.511], [-1.876, 5.502, 7.472], [-5.813, 5.616, 7.484], [-5.74, 3.335, 8.054], [-3.781, -0.032, 8.189], [-9.613, 3.331, 8.305], [-5.918, -3.258, 8.402], [-2.031, 3.333, 8.457], [-7.696, 0.018, 8.352], [-3.796, 6.626, 8.246], [-6.39, 5.733, 10.185], [-3.352, -0.218, 10.482], [-5.282, 3.521, 10.306], [-6.182, -0.642, 10.638], [-2.085, 10.008, 10.686], [-3.998, 5.929, 10.522], [-0.722, 2.5, 10.708], [-2.896, 3.683, 10.802], [-8.017, 0.775, 10.618], [-6.282, -3.056, 10.854], [-1.347, 5.421, 11.139], [-3.66, 8.234, 11.313], [-4.863, 1.494, 11.37], [-7.438, 4.019, 11.358], [-4.559, -1.182, 12.291], [-3.002, 5.637, 12.824], [-1.992, 0.883, 12.805], [-0.775, 3.71, 12.766], [-9.109, 2.572, 12.926], [-5.771, 6.037, 12.878], [-7.604, 0.001, 13.183], [-6.51, 2.763, 13.139], [-3.734, 3.27, 13.104], [-6.813, -4.887, 13.165], [-6.194, -2.502, 13.374], [-4.785, 0.827, 13.544], [-3.4, 7.907, 13.602], [-5.321, 3.91, 14.877], [-1.551, 7.212, 15.107], [-3.298, 1.711, 15.071], [-5.369, -4.0, 15.074], [-6.363, 1.118, 15.194], [-4.483, 6.559, 15.183], [-1.512, -0.426, 15.182], [-0.569, 2.114, 15.088], [-7.286, -1.634, 15.23], [-4.305, -1.252, 15.284], [-2.331, 4.437, 15.309], [-8.238, 3.305, 15.425], [-3.121, 7.766, 17.411], [-6.953, -3.369, 17.395], [-5.004, 2.254, 17.378], [-7.926, 1.618, 17.418], [-4.076, -2.821, 17.377], [-2.136, 2.76, 17.38], [-6.87, 4.443, 17.383], [-3.13, 0.002, 17.356], [-1.2, 5.573, 17.412], [-0.234, 0.562, 17.423], [-5.953, -0.574, 17.378], [-4.044, 4.957, 17.368], [-5.633, 5.519, 19.579], [-1.854, 1.096, 19.564], [-7.571, 0.008, 19.584], [-2.788, 6.107, 19.586], [-6.606, -5.007, 19.57], [-4.709, 0.554, 19.57], [-1.831, 8.886, 19.593], [-5.66, -2.252, 19.566], [-3.759, 3.308, 19.574], [-2.794, -1.684, 19.572], [-0.836, 3.896, 19.562], [-6.624, 2.746, 19.58], [-8.212, 3.318, 21.761], [-4.393, -1.132, 21.746], [-2.468, 4.408, 21.723], [-5.356, 3.819, 21.81], [-1.514, -0.571, 21.772], [-7.262, -1.597, 21.724], [-4.365, 6.661, 21.798], [-0.604, 2.181, 21.703], [-6.268, 1.102, 21.815], [-5.247, -3.947, 21.75], [-3.46, 1.666, 21.78], [-1.502, 7.226, 21.784]]}, "structure_relaxed_in_r2scan": {"lattice_angstrom": [[-1.923, 9.993, 0.0], [-7.693, -6.662, 0.0], [-3.633, -0.602, 38.663]], "species": ["Zr", "Zr", "Zr", "Rh", "Rh", "Rh", "Rh", "Rh", "Rh", "Rh", "Rh", "Rh", "Si", "Si", "Si", "Si", "Si", "Zr", "Zr", "Zr", "Rh", "Rh", "Rh", "Rh", "Rh", "Si", "Si", "Rh", "Rh", "Rh", "Si", "Si", "Zr", "Si", "Si", "Rh", "Si", "Si", "Si", "Si", "Si", "Si", "Si", "Si", "Si", "Si", "Si", "Si", "Si", "Si", "Si", "Si", "Si", "Si", "Si", "Si", "Si", "Si", "Si", "Si", "Si", "Si", "Si", "Si", "Si", "Si", "Si", "Si", "Si", "Si", "Si", "Si", "Si", "Si", "Si", "Si", "Si", "Si", "Si", "Si", "Si", "Si", "Si", "Si", "Si", "Si", "Si", "Si", "Si", "Si", "Si", "Si", "Si", "Si", "Si", "Si", "Si", "Si", "Si", "Si", "Si", "Si", "Si", "Si", "Si", "Si", "Si", "Si", "Si", "Si", "Si", "Si", "Si", "Si", "Si", "Si", "Si", "Si", "Si", "Si", "Si", "Si", "Si", "Si", "Si", "Si", "Si", "Rh", "Rh", "Rh", "Si", "Rh", "Rh", "Rh", "Rh", "Rh", "Zr", "Rh", "Rh", "Zr", "Zr", "Si", "Si", "Si", "Si", "Si", "Si", "Rh", "Rh", "Rh", "Rh", "Rh", "Rh", "Rh", "Rh", "Rh", "Zr", "Zr", "Zr", "Zr", "Zr", "Zr", "Rh", "Rh", "Rh", "Rh", "Rh", "Rh", "Rh", "Rh", "Rh", "Zr", "Zr", "Zr", "Rh", "Rh", "Rh", "Rh", "Rh", "Rh", "Rh", "Rh", "Rh", "Zr", "Zr", "Zr", "Rh", "Rh", "Rh", "Rh", "Rh", "Rh", "Rh", "Rh", "Rh"], "cartesian_positions_angstrom": [[-3.303, -2.762, -14.985], [-7.142, 1.803, -14.804], [-1.393, 2.828, -14.681], [-8.166, -1.09, -14.684], [-7.232, -6.049, -14.689], [-5.219, -0.55, -14.703], [-4.26, 2.291, -14.658], [-6.195, -3.308, -14.652], [-6.272, 4.567, -14.695], [-3.334, 5.045, -14.552], [-2.375, 7.771, -14.566], [-2.422, -0.02, -14.597], [-6.821, -0.364, -12.943], [-9.178, 2.426, -12.786], [-5.384, 3.478, -12.851], [-5.121, -2.114, -12.778], [-1.983, -1.555, -12.721], [-6.034, -5.096, -12.59], [-1.934, 5.924, -12.54], [-4.091, 0.64, -12.603], [-5.268, 6.284, -12.419], [-3.053, 3.342, -12.284], [-1.036, 0.996, -12.268], [-7.384, -2.714, -12.095], [-7.064, 1.704, -11.748], [-4.005, 4.98, -10.82], [-1.337, 3.056, -10.712], [-3.717, -1.379, -10.785], [-3.258, 7.234, -10.582], [-6.149, 4.255, -10.537], [-5.123, -3.404, -10.575], [-1.148, -0.366, -10.367], [-6.374, -0.837, -10.309], [-8.658, 0.774, -10.297], [-5.116, 2.165, -10.438], [-2.959, 1.312, -10.253], [-3.867, -0.067, -8.448], [-1.885, 3.266, -8.361], [-3.798, 6.64, -8.326], [-1.982, 9.979, -8.264], [-5.702, -3.308, -8.248], [-5.736, 3.396, -8.281], [-7.786, 0.061, -8.108], [-5.753, 1.112, -7.51], [-1.978, 1.082, -7.465], [-7.73, 4.434, -7.508], [-7.702, -2.24, -7.49], [-3.775, -2.236, -7.464], [-3.784, 4.438, -7.476], [-2.01, 7.813, -7.389], [-7.693, -2.221, -5.104], [-1.923, 7.773, -5.104], [-5.77, 1.11, -5.104], [-7.693, 4.442, -5.104], [-1.923, 1.11, -5.104], [-3.846, 4.442, -5.104], [-3.846, -2.221, -5.104], [-5.77, -1.11, -4.318], [-7.693, 2.221, -4.318], [-3.846, 2.221, -4.318], [-5.77, 5.552, -4.318], [-7.693, -4.442, -4.318], [-1.923, 5.552, -4.318], [-1.923, -1.11, -4.318], [-5.77, -1.11, -1.963], [-7.693, 2.221, -1.963], [-3.846, 2.221, -1.963], [-5.77, 5.552, -1.963], [-7.693, -4.442, -1.963], [-1.923, 5.552, -1.963], [-1.923, -1.11, -1.963], [-3.846, 0.0, -1.178], [-5.77, 3.331, -1.178], [-1.923, 3.331, -1.178], [-3.846, 6.662, -1.178], [-5.77, -3.331, -1.178], [-7.693, 0.0, -1.178], [-1.923, 9.993, -1.178], [-3.846, 0.0, 1.178], [-5.77, 3.331, 1.178], [-1.923, 3.331, 1.178], [-3.846, 6.662, 1.178], [-5.77, -3.331, 1.178], [-7.693, 0.0, 1.178], [-1.923, 9.993, 1.178], [-1.923, 1.11, 1.963], [-3.846, 4.442, 1.963], [-7.693, -2.221, 1.963], [-1.923, 7.773, 1.963], [-3.846, -2.221, 1.963], [-5.77, 1.11, 1.963], [-7.693, 4.442, 1.963], [-1.923, 1.11, 4.318], [-3.846, 4.442, 4.318], [-7.693, -2.221, 4.318], [-1.923, 7.773, 4.318], [-3.846, -2.221, 4.318], [-5.77, 1.11, 4.318], [-7.693, 4.442, 4.318], [-7.693, -4.442, 5.104], [-1.923, 5.552, 5.104], [-5.77, -1.11, 5.104], [-7.693, 2.221, 5.104], [-1.923, -1.11, 5.104], [-3.846, 2.221, 5.104], [-5.77, 5.552, 5.104], [-1.854, -1.14, 7.453], [-7.699, 2.217, 7.487], [-3.795, 2.195, 7.426], [-5.764, -1.103, 7.491], [-7.751, -4.431, 7.502], [-1.876, 5.49, 7.474], [-5.796, 5.624, 7.455], [-5.73, 3.344, 8.053], [-3.78, -0.034, 8.193], [-9.593, 3.344, 8.314], [-5.897, -3.275, 8.407], [-2.006, 3.322, 8.459], [-7.696, 0.011, 8.342], [-3.791, 6.629, 8.246], [-6.353, 5.781, 10.252], [-3.417, -0.217, 10.496], [-5.253, 3.556, 10.317], [-6.181, -0.639, 10.584], [-2.084, 10.075, 10.711], [-3.993, 5.974, 10.54], [-0.74, 2.521, 10.683], [-2.907, 3.667, 10.815], [-8.039, 0.776, 10.578], [-6.303, -3.07, 10.829], [-1.358, 5.414, 11.108], [-3.649, 8.301, 11.284], [-4.912, 1.504, 11.356], [-7.389, 4.008, 11.344], [-4.635, -1.162, 12.286], [-2.988, 5.663, 12.81], [-2.017, 0.91, 12.791], [-0.75, 3.734, 12.751], [-9.105, 2.616, 12.92], [-5.732, 6.047, 12.92], [-7.576, -0.026, 13.135], [-6.531, 2.776, 13.164], [-3.763, 3.288, 13.135], [-6.831, -4.902, 13.166], [-6.185, -2.52, 13.392], [-4.778, 0.834, 13.548], [-3.367, 7.933, 13.569], [-5.354, 3.916, 14.912], [-1.524, 7.222, 15.082], [-3.298, 1.721, 15.085], [-5.379, -4.008, 15.078], [-6.385, 1.098, 15.175], [-4.43, 6.576, 15.17], [-1.491, -0.429, 15.169], [-0.587, 2.144, 15.09], [-7.319, -1.647, 15.214], [-4.323, -1.235, 15.335], [-2.344, 4.442, 15.313], [-8.249, 3.323, 15.442], [-3.121, 7.769, 17.431], [-6.964, -3.363, 17.415], [-5.018, 2.226, 17.398], [-7.933, 1.609, 17.407], [-4.064, -2.844, 17.369], [-2.141, 2.761, 17.38], [-6.869, 4.44, 17.379], [-3.115, -0.0, 17.358], [-1.214, 5.593, 17.408], [-0.247, 0.582, 17.42], [-5.991, -0.576, 17.375], [-4.077, 4.94, 17.361], [-5.636, 5.521, 19.59], [-1.854, 1.089, 19.574], [-7.572, 0.003, 19.588], [-2.801, 6.094, 19.599], [-6.605, -5.012, 19.575], [-4.708, 0.549, 19.574], [-1.839, 8.88, 19.591], [-5.663, -2.252, 19.57], [-3.765, 3.304, 19.573], [-2.804, -1.681, 19.584], [-0.845, 3.907, 19.562], [-6.644, 2.741, 19.576], [-8.233, 3.314, 21.742], [-4.413, -1.142, 21.739], [-2.49, 4.405, 21.717], [-5.385, 3.847, 21.808], [-1.534, -0.563, 21.782], [-7.274, -1.618, 21.737], [-4.395, 6.647, 21.82], [-0.61, 2.214, 21.71], [-6.294, 1.098, 21.81], [-5.278, -3.943, 21.768], [-3.443, 1.658, 21.777], [-1.487, 7.214, 21.79]]}}, {"contact_face": "(111)", "contact_strains_percent": [5.7, 5.7], "area_angstrom2": 89.7, "formula": "Rh65Si110Zr21", "electron_barrier_eV": 0.64, "hole_barrier_eV": 0.48, "interface_energy_J_per_m2": -1.31, "rough_electron_barriers_at_the_semiconductors_upper_and_lower_faces_from_the_field_in_its_middle_eV": [0.56, 0.72], "depth_of_the_deepest_atom_whose_bonding_differs_from_the_bulks_angstrom": 4.0, "k_mesh": [4, 4, 1], "largest_force_eV_per_angstrom": 0.072, "relaxation_settled": true, "thickest_mixed_layer_angstrom": 3.6, "contact_atoms": 86, "contact_atoms_over_3.6_angstrom_from_the_semiconductors": 37, "structure_from_the_learned_potential": {"lattice_angstrom": [[-1.923, 9.993, 0.0], [-7.693, -6.662, 0.0], [0.558, -0.204, 38.746]], "species": ["Zr", "Zr", "Rh", "Zr", "Rh", "Rh", "Rh", "Rh", "Rh", "Rh", "Rh", "Rh", "Si", "Si", "Si", "Si", "Zr", "Rh", "Zr", "Zr", "Rh", "Rh", "Rh", "Rh", "Rh", "Rh", "Si", "Si", "Si", "Rh", "Si", "Si", "Si", "Si", "Si", "Rh", "Si", "Rh", "Si", "Si", "Si", "Si", "Si", "Si", "Si", "Si", "Si", "Si", "Si", "Si", "Si", "Si", "Si", "Si", "Si", "Si", "Si", "Si", "Si", "Si", "Si", "Si", "Si", "Si", "Si", "Si", "Si", "Si", "Si", "Si", "Si", "Si", "Si", "Si", "Si", "Si", "Si", "Si", "Si", "Si", "Si", "Si", "Si", "Si", "Si", "Si", "Si", "Si", "Si", "Si", "Si", "Si", "Si", "Si", "Si", "Si", "Si", "Si", "Si", "Si", "Si", "Si", "Si", "Si", "Si", "Si", "Si", "Si", "Si", "Si", "Si", "Si", "Si", "Si", "Si", "Si", "Si", "Si", "Si", "Si", "Si", "Si", "Rh", "Rh", "Rh", "Si", "Si", "Si", "Si", "Rh", "Si", "Si", "Si", "Si", "Si", "Rh", "Rh", "Rh", "Zr", "Rh", "Rh", "Rh", "Zr", "Zr", "Si", "Si", "Si", "Si", "Rh", "Rh", "Rh", "Rh", "Rh", "Rh", "Rh", "Rh", "Zr", "Rh", "Zr", "Zr", "Zr", "Zr", "Zr", "Rh", "Rh", "Rh", "Rh", "Rh", "Rh", "Rh", "Rh", "Rh", "Zr", "Zr", "Zr", "Rh", "Rh", "Rh", "Rh", "Rh", "Rh", "Rh", "Rh", "Rh", "Zr", "Zr", "Zr", "Rh", "Rh", "Rh", "Rh", "Rh", "Rh", "Rh", "Rh", "Rh"], "cartesian_positions_angstrom": [[-4.083, 8.242, -15.277], [-5.813, 2.654, -15.149], [-3.005, 3.217, -15.081], [-7.892, -2.796, -14.919], [-1.098, 0.972, -15.062], [-7.932, 4.81, -14.988], [-4.969, -2.395, -15.022], [-3.959, 0.433, -14.974], [-6.82, -0.088, -14.935], [-5.007, 5.297, -14.926], [-2.18, 5.965, -14.933], [-8.892, 2.102, -14.96], [-2.59, 1.687, -13.368], [-6.864, 5.945, -13.236], [-7.392, 1.432, -13.203], [-2.434, 7.577, -13.114], [-5.042, -0.851, -13.004], [-4.879, 7.157, -12.841], [-3.368, 4.57, -12.939], [-9.238, 3.816, -12.975], [-6.234, 3.669, -12.491], [-8.393, -0.68, -12.47], [-6.98, -3.41, -12.253], [-2.21, -0.342, -12.178], [-2.284, 2.433, -11.044], [-6.19, 0.864, -11.194], [-4.701, 2.807, -10.784], [-5.322, 5.718, -11.051], [-7.714, 2.793, -10.86], [-3.037, 6.654, -10.751], [-6.722, -1.469, -10.926], [-3.798, 0.456, -10.62], [-2.457, 9.049, -10.575], [-7.792, -5.163, -10.556], [-8.408, 0.525, -10.245], [-7.32, 4.993, -10.038], [-1.733, 4.696, -10.712], [-7.692, -3.09, -9.571], [-5.645, 3.444, -8.546], [-5.683, -3.338, -8.225], [-3.771, 6.686, -8.438], [-3.9, 0.023, -8.285], [-0.125, -0.004, -8.26], [-2.03, 3.232, -8.334], [-7.764, 0.169, -8.034], [-7.704, 4.398, -7.545], [-3.774, -2.209, -7.527], [-5.761, 1.244, -7.481], [-3.821, 4.529, -7.495], [-7.702, -2.093, -7.421], [-2.01, 1.087, -7.421], [-2.04, 7.831, -7.366], [-7.693, -2.221, -5.104], [-1.923, 7.773, -5.104], [-5.77, 1.11, -5.104], [-7.693, 4.442, -5.104], [-1.923, 1.11, -5.104], [-3.846, 4.442, -5.104], [-3.846, -2.221, -5.104], [-5.77, -1.11, -4.318], [-7.693, 2.221, -4.318], [-3.846, 2.221, -4.318], [-5.77, 5.552, -4.318], [-7.693, -4.442, -4.318], [-1.923, 5.552, -4.318], [-1.923, -1.11, -4.318], [-5.77, -1.11, -1.963], [-7.693, 2.221, -1.963], [-3.846, 2.221, -1.963], [-5.77, 5.552, -1.963], [-7.693, -4.442, -1.963], [-1.923, 5.552, -1.963], [-1.923, -1.11, -1.963], [-3.846, 0.0, -1.178], [-5.77, 3.331, -1.178], [-1.923, 3.331, -1.178], [-3.846, 6.662, -1.178], [-5.77, -3.331, -1.178], [-7.693, 0.0, -1.178], [-1.923, 9.993, -1.178], [-3.846, 0.0, 1.178], [-5.77, 3.331, 1.178], [-1.923, 3.331, 1.178], [-3.846, 6.662, 1.178], [-5.77, -3.331, 1.178], [-7.693, 0.0, 1.178], [-1.923, 9.993, 1.178], [-1.923, 1.11, 1.963], [-3.846, 4.442, 1.963], [-7.693, -2.221, 1.963], [-1.923, 7.773, 1.963], [-3.846, -2.221, 1.963], [-5.77, 1.11, 1.963], [-7.693, 4.442, 1.963], [-1.923, 1.11, 4.318], [-3.846, 4.442, 4.318], [-7.693, -2.221, 4.318], [-1.923, 7.773, 4.318], [-3.846, -2.221, 4.318], [-5.77, 1.11, 4.318], [-7.693, 4.442, 4.318], [-7.693, -4.442, 5.104], [-1.923, 5.552, 5.104], [-5.77, -1.11, 5.104], [-7.693, 2.221, 5.104], [-1.923, -1.11, 5.104], [-3.846, 2.221, 5.104], [-5.77, 5.552, 5.104], [-1.898, 5.486, 7.503], [-7.713, -4.482, 7.431], [-5.79, -1.096, 7.469], [-1.917, -1.137, 7.451], [-5.726, 5.456, 7.49], [-3.872, 2.186, 7.443], [-7.704, 2.228, 7.51], [-7.672, 0.047, 8.414], [-3.831, 6.641, 8.304], [-1.957, 3.246, 8.251], [-5.74, -3.364, 8.047], [-7.72, -6.663, 8.287], [-3.835, -0.01, 8.256], [-5.751, 3.253, 8.393], [-9.611, -0.612, 9.996], [-8.221, -6.08, 10.483], [-5.354, -0.066, 10.225], [-4.227, 5.908, 10.603], [-7.884, -2.377, 10.922], [-2.069, 2.587, 10.544], [-5.558, -2.528, 10.199], [-3.351, -2.034, 10.91], [-6.455, -4.68, 10.881], [-0.803, -1.733, 10.847], [-2.988, 0.312, 10.65], [-5.598, 2.953, 10.828], [-7.617, 0.08, 11.038], [-6.197, 5.364, 11.832], [-8.407, -4.115, 12.528], [-3.772, 2.035, 12.165], [-2.898, 4.599, 12.718], [-1.855, -0.377, 12.684], [-9.344, 0.537, 12.674], [-6.518, 1.415, 12.534], [-6.682, -6.662, 12.844], [-4.736, -0.764, 12.868], [-2.282, -2.688, 13.062], [-7.721, -1.585, 13.168], [-6.111, -3.73, 13.227], [-5.59, 3.513, 13.212], [-8.994, -2.545, 14.891], [-3.123, 6.235, 14.904], [-6.984, -4.938, 14.966], [-6.013, -1.986, 14.84], [-4.022, 3.555, 14.918], [-7.964, -7.604, 14.933], [-3.188, -1.468, 14.924], [-5.022, 0.838, 14.874], [-2.158, 1.318, 14.913], [-7.01, 2.994, 14.99], [-7.919, 0.374, 15.144], [-4.022, -4.239, 15.043], [-5.368, 2.392, 17.17], [-7.315, -3.15, 17.156], [-1.544, -2.056, 17.149], [-3.435, 0.208, 17.114], [-5.369, -5.332, 17.154], [-9.223, -0.939, 17.141], [-2.468, 2.911, 17.131], [-4.433, -2.6, 17.122], [-8.3, 1.901, 17.221], [-8.318, -5.935, 17.148], [-4.416, 5.17, 17.135], [-6.292, -0.369, 17.132], [-6.66, -6.421, 19.368], [-2.787, 4.625, 19.321], [-4.757, -0.91, 19.316], [-6.673, 1.295, 19.365], [-8.557, -4.245, 19.337], [-2.814, -3.161, 19.322], [-5.7, 4.064, 19.33], [-7.602, -1.459, 19.33], [-1.868, -0.399, 19.311], [-3.787, 1.844, 19.322], [-5.705, -3.684, 19.352], [-9.55, 0.71, 19.356], [-2.182, 1.279, 21.449], [-4.08, -4.294, 21.5], [-7.94, 0.154, 21.539], [-7.914, -7.578, 21.482], [-4.084, 3.521, 21.494], [-6.054, -2.054, 21.582], [-6.983, -4.71, 21.58], [-3.14, 6.232, 21.532], [-5.049, 0.727, 21.536], [-6.97, 2.952, 21.557], [-8.837, -2.572, 21.548], [-3.194, -1.475, 21.473]]}, "structure_relaxed_in_r2scan": {"lattice_angstrom": [[-1.923, 9.993, 0.0], [-7.693, -6.662, 0.0], [0.66, -0.403, 38.735]], "species": ["Zr", "Zr", "Rh", "Zr", "Rh", "Rh", "Rh", "Rh", "Rh", "Rh", "Rh", "Rh", "Si", "Si", "Si", "Si", "Zr", "Rh", "Zr", "Zr", "Rh", "Rh", "Rh", "Rh", "Rh", "Rh", "Si", "Si", "Si", "Rh", "Si", "Si", "Si", "Si", "Si", "Rh", "Si", "Rh", "Si", "Si", "Si", "Si", "Si", "Si", "Si", "Si", "Si", "Si", "Si", "Si", "Si", "Si", "Si", "Si", "Si", "Si", "Si", "Si", "Si", "Si", "Si", "Si", "Si", "Si", "Si", "Si", "Si", "Si", "Si", "Si", "Si", "Si", "Si", "Si", "Si", "Si", "Si", "Si", "Si", "Si", "Si", "Si", "Si", "Si", "Si", "Si", "Si", "Si", "Si", "Si", "Si", "Si", "Si", "Si", "Si", "Si", "Si", "Si", "Si", "Si", "Si", "Si", "Si", "Si", "Si", "Si", "Si", "Si", "Si", "Si", "Si", "Si", "Si", "Si", "Si", "Si", "Si", "Si", "Si", "Si", "Si", "Si", "Rh", "Rh", "Rh", "Si", "Si", "Si", "Si", "Rh", "Si", "Si", "Si", "Si", "Si", "Rh", "Rh", "Rh", "Zr", "Rh", "Rh", "Rh", "Zr", "Zr", "Si", "Si", "Si", "Si", "Rh", "Rh", "Rh", "Rh", "Rh", "Rh", "Rh", "Rh", "Zr", "Rh", "Zr", "Zr", "Zr", "Zr", "Zr", "Rh", "Rh", "Rh", "Rh", "Rh", "Rh", "Rh", "Rh", "Rh", "Zr", "Zr", "Zr", "Rh", "Rh", "Rh", "Rh", "Rh", "Rh", "Rh", "Rh", "Rh", "Zr", "Zr", "Zr", "Rh", "Rh", "Rh", "Rh", "Rh", "Rh", "Rh", "Rh", "Rh"], "cartesian_positions_angstrom": [[-4.222, 8.408, -15.23], [-5.937, 2.86, -15.111], [-3.121, 3.419, -15.104], [-7.964, -2.636, -14.951], [-1.18, 1.114, -14.989], [-8.064, 4.972, -14.992], [-5.051, -2.293, -14.986], [-4.028, 0.66, -15.012], [-7.002, 0.112, -14.964], [-4.974, 5.546, -15.064], [-2.26, 6.138, -14.948], [-9.014, 2.298, -14.899], [-2.658, 1.981, -13.377], [-6.577, 5.614, -13.346], [-7.559, 1.557, -13.155], [-2.581, 7.684, -13.118], [-5.226, -0.579, -13.101], [-5.048, 7.236, -12.711], [-3.57, 4.71, -12.897], [-9.299, 4.11, -12.801], [-6.328, 3.488, -12.234], [-8.491, -0.599, -12.509], [-6.498, -3.052, -12.668], [-2.407, -0.169, -12.532], [-2.297, 2.302, -11.01], [-6.256, 0.802, -11.168], [-4.662, 2.726, -10.753], [-5.485, 5.656, -10.97], [-8.016, 2.701, -10.787], [-3.144, 6.554, -10.715], [-6.805, -1.493, -10.96], [-3.845, 0.356, -10.679], [-2.852, 8.892, -10.924], [-8.012, -5.575, -10.132], [-8.553, 0.464, -10.242], [-7.323, 4.746, -9.819], [-1.774, 4.601, -10.785], [-7.667, -3.252, -9.785], [-5.649, 3.367, -8.549], [-5.739, -3.341, -8.277], [-3.795, 6.643, -8.408], [-3.876, -0.018, -8.318], [-0.091, 0.052, -8.015], [-1.972, 3.257, -8.348], [-7.761, 0.058, -8.085], [-7.712, 4.459, -7.42], [-3.81, -2.242, -7.536], [-5.776, 1.188, -7.512], [-3.836, 4.477, -7.506], [-7.749, -2.211, -7.494], [-2.052, 1.128, -7.391], [-2.019, 7.793, -7.393], [-7.693, -2.221, -5.104], [-1.923, 7.773, -5.104], [-5.77, 1.11, -5.104], [-7.693, 4.442, -5.104], [-1.923, 1.11, -5.104], [-3.846, 4.442, -5.104], [-3.846, -2.221, -5.104], [-5.77, -1.11, -4.318], [-7.693, 2.221, -4.318], [-3.846, 2.221, -4.318], [-5.77, 5.552, -4.318], [-7.693, -4.442, -4.318], [-1.923, 5.552, -4.318], [-1.923, -1.11, -4.318], [-5.77, -1.11, -1.963], [-7.693, 2.221, -1.963], [-3.846, 2.221, -1.963], [-5.77, 5.552, -1.963], [-7.693, -4.442, -1.963], [-1.923, 5.552, -1.963], [-1.923, -1.11, -1.963], [-3.846, 0.0, -1.178], [-5.77, 3.331, -1.178], [-1.923, 3.331, -1.178], [-3.846, 6.662, -1.178], [-5.77, -3.331, -1.178], [-7.693, 0.0, -1.178], [-1.923, 9.993, -1.178], [-3.846, 0.0, 1.178], [-5.77, 3.331, 1.178], [-1.923, 3.331, 1.178], [-3.846, 6.662, 1.178], [-5.77, -3.331, 1.178], [-7.693, 0.0, 1.178], [-1.923, 9.993, 1.178], [-1.923, 1.11, 1.963], [-3.846, 4.442, 1.963], [-7.693, -2.221, 1.963], [-1.923, 7.773, 1.963], [-3.846, -2.221, 1.963], [-5.77, 1.11, 1.963], [-7.693, 4.442, 1.963], [-1.923, 1.11, 4.318], [-3.846, 4.442, 4.318], [-7.693, -2.221, 4.318], [-1.923, 7.773, 4.318], [-3.846, -2.221, 4.318], [-5.77, 1.11, 4.318], [-7.693, 4.442, 4.318], [-7.693, -4.442, 5.104], [-1.923, 5.552, 5.104], [-5.77, -1.11, 5.104], [-7.693, 2.221, 5.104], [-1.923, -1.11, 5.104], [-3.846, 2.221, 5.104], [-5.77, 5.552, 5.104], [-1.851, 5.437, 7.509], [-7.691, -4.55, 7.425], [-5.746, -1.163, 7.486], [-1.886, -1.173, 7.446], [-5.683, 5.39, 7.462], [-3.853, 2.177, 7.426], [-7.688, 2.188, 7.512], [-7.656, 0.013, 8.412], [-3.801, 6.596, 8.252], [-1.916, 3.208, 8.25], [-5.698, -3.444, 8.015], [-7.699, -6.72, 8.306], [-3.773, -0.006, 8.2], [-5.741, 3.202, 8.391], [-9.671, -0.564, 9.992], [-8.339, -6.099, 10.461], [-5.505, -0.39, 9.952], [-4.298, 5.947, 10.56], [-7.878, -2.398, 10.87], [-2.152, 2.589, 10.548], [-5.418, -2.742, 10.206], [-3.313, -1.989, 11.042], [-6.616, -4.665, 10.837], [-0.809, -1.745, 10.946], [-3.249, 0.366, 10.575], [-5.679, 3.058, 10.825], [-7.598, 0.057, 10.979], [-6.296, 5.333, 11.722], [-8.482, -4.118, 12.515], [-3.822, 2.113, 12.181], [-2.985, 4.658, 12.696], [-2.027, -0.101, 12.649], [-9.256, 0.454, 12.676], [-6.539, 1.461, 12.447], [-6.721, -6.674, 12.783], [-4.834, -0.69, 12.855], [-2.03, -2.373, 13.204], [-7.76, -1.676, 13.152], [-6.159, -3.77, 13.216], [-5.615, 3.538, 13.225], [-9.058, -2.532, 14.883], [-3.152, 6.252, 14.909], [-7.052, -4.96, 14.94], [-6.042, -2.019, 14.809], [-4.066, 3.571, 14.927], [-8.003, -7.606, 14.845], [-3.253, -1.391, 14.932], [-5.066, 0.878, 14.842], [-2.209, 1.354, 14.958], [-7.056, 2.999, 14.959], [-7.911, 0.362, 15.107], [-4.035, -4.199, 15.04], [-5.411, 2.402, 17.189], [-7.343, -3.148, 17.162], [-1.588, -2.044, 17.164], [-3.491, 0.23, 17.13], [-5.404, -5.338, 17.113], [-9.219, -0.928, 17.124], [-2.502, 2.963, 17.142], [-4.464, -2.572, 17.102], [-8.357, 1.903, 17.176], [-8.334, -5.954, 17.138], [-4.456, 5.181, 17.125], [-6.31, -0.367, 17.108], [-6.677, -6.413, 19.348], [-2.804, 4.645, 19.315], [-4.771, -0.886, 19.32], [-6.701, 1.306, 19.339], [-8.585, -4.251, 19.33], [-2.841, -3.138, 19.323], [-5.738, 4.076, 19.316], [-7.6, -1.447, 19.318], [-1.901, -0.376, 19.324], [-3.802, 1.878, 19.324], [-5.729, -3.683, 19.324], [-9.568, 0.746, 19.322], [-2.175, 1.28, 21.436], [-4.13, -4.278, 21.472], [-7.958, 0.177, 21.52], [-7.932, -7.584, 21.497], [-4.141, 3.527, 21.485], [-6.04, -2.033, 21.572], [-7.026, -4.75, 21.567], [-3.102, 6.285, 21.485], [-5.065, 0.748, 21.546], [-6.994, 2.953, 21.561], [-8.871, -2.561, 21.515], [-3.231, -1.484, 21.496]]}}], "notes_on_the_results": {"notes": ["in all of its cells the two crystals have mixed, so the interface isn't abrupt: the barrier there is that of the mixed layer found, and not of the contact's own crystal and face, and the interface energy includes the heat of that reaction, as far as this thin cell and short search let it go", "the search could add or remove atoms at the chemical potentials given, as if from a reservoir, and the interface energy includes what that gained; had the two crystals been their only source, with pure elements left over, the same cells would give −1.30 J/m², or less if those elements reacted in turn"]}, "run_times": ["structure search with the learned potential PET-MAD, 3 runs (195 to 244 atoms): 917 to 1,214 s each on 16 vCPUs (AMD EPYC).", "r²SCAN relaxation in our DFT code, 2 runs (195 to 196 atoms): 175 to 550 s each on 16 vCPUs (AMD EPYC).", "r²SCAN single point in our DFT code (195 atoms): 1,142 s on 60 vCPUs (Intel Xeon).", "r²SCAN single point in our DFT code (196 atoms): 217 s on 60 vCPUs (Intel Xeon)."]}